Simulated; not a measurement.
{"formula": "BiGaCr2S6", "space_group": "P2_1/m", "property": "phonon spectrum", "method": {"name": "harmonic phonons by finite displacements in r²SCAN", "program": "The DFT code for the forces and phonopy 4.13 for the interpolation, with our own scripts for the force constants and sums", "known_error": "In our tests of r²SCAN on magnetic insulators, mostly with a U, the highest optical frequency at Γ, without any longitudinal shift, was typically 1% from the measured one and at worst 35% (17 crystals), and the entropy, which lacks the spins' part, up to 22% too low (4)."}, "notes": ["The force constants are from frozen waves at 8 distinct wavevectors, on a superlattice that is at least 7 Å across.", "The LO–TO splitting is from Born charges and ε∞ found by perturbation theory with PBEsol+U, on the crystal as relaxed in PBEsol+U, with a U of 2.8 eV on Cr, so the longitudinal modes and the highest frequency are less sure than the rest.", "The optical frequencies at Γ are without the shift of the longitudinal modes.", "On a superlattice under 10 Å across the displacements may be off by 5% or more, since it has few of the long waves on which they rest.", "The sums over the modes are given whether or not the crystal survives to each temperature, and leave out anharmonicity, thermal expansion and the spins' part.", "An instability between the calculated wavevectors could be missed, as could a weak one to a uniform strain.", "The Debye temperature is that of a Debye spectrum with the same mean frequency, and can lie far from the usual one, which rests on the sound waves.", "The dispersion's lines are in the reciprocal axes of the conventional cell, and run from Γ up to the wave that doubles the primitive cell. A point with * is interpolated, which is least sure for the lowest branches, and can make a real mode imaginary. At ζ = 0 the longitudinal modes have their shift for that direction. On a superlattice under 10 Å across, a low mode with * can be off by half or more, as one was in our test of HfVGe.", "Wavevectors q are in the reciprocal axes of the conventional cell.", "The vibrations are calculated without spin–orbit coupling, which can shift them with such heavy atoms.", "The remaining notes are on the crystal's structure and ground state.", "With spin–orbit coupling a gap in r²SCAN is usually too narrow, so it needn't be nearer the real one than the gap without.", "r²SCAN can choose the wrong magnetic order, or give one to a crystal that really has none."], "caution": "The crystal's structure or ground state is in some doubt; see the notes after the results.", "values": {"has_imaginary_modes": false, "highest_frequency_cm-1": 421, "optical_frequencies_at_gamma_cm-1": [39, 46, 51, 52, 58, 77, 79, 82, 96, 103, 104, 113, 113, 137, 143, 152, 153, 158, 162, 165, 209, 219, 234, 236, 237, 241, 244, 248, 252, 256, 258, 263, 270, 282, 284, 285, 294, 297, 297, 298, 300, 305, 306, 310, 312, 315, 316, 322, 331, 333, 334, 342, 345, 359, 368, 405, 408], "highest_longitudinal_frequency_at_gamma_cm-1": 418, "frequencies_at_zone_boundary_cm-1": {"q = (0, 0, 1/2)": [15, 32, 34, 36, 43, 58, 58, 68, 69, 77, 80, 93, 94, 105, 116, 119, 128, 139, 147, 151, 154, 163, 182, 216, 220, 232, 236, 238, 244, 244, 248, 251, 256, 256, 266, 266, 283, 283, 287, 290, 295, 295, 300, 303, 306, 308, 310, 310, 314, 324, 330, 333, 334, 335, 345, 349, 359, 364, 405, 421], "q = (1/2, 0, 1/2)": [29, 33, 39, 45, 49, 57, 61, 66, 70, 72, 76, 98, 102, 103, 104, 124, 125, 138, 142, 150, 154, 161, 186, 210, 220, 234, 237, 240, 243, 247, 249, 250, 254, 254, 262, 267, 278, 288, 294, 295, 296, 299, 302, 303, 303, 304, 307, 311, 312, 323, 328, 333, 334, 337, 342, 348, 364, 366, 409, 410], "q = (1/2, 0, 0)": [33, 34, 35, 36, 45, 46, 60, 63, 72, 76, 79, 96, 99, 109, 113, 116, 136, 139, 151, 153, 156, 166, 167, 208, 222, 235, 236, 237, 245, 247, 248, 252, 252, 254, 263, 266, 277, 289, 294, 296, 297, 299, 300, 305, 308, 310, 310, 312, 314, 317, 325, 331, 333, 334, 343, 345, 359, 377, 406, 410], "q = (0, 1/2, 0)": [47, 47, 65, 65, 98, 98, 101, 101, 127, 127, 140, 140, 146, 146, 158, 158, 173, 173, 184, 184, 189, 189, 224, 224, 230, 230, 236, 236, 250, 250, 260, 260, 265, 265, 272, 272, 277, 277, 281, 281, 286, 286, 291, 291, 300, 300, 304, 304, 307, 307, 315, 315, 330, 330, 340, 340, 365, 365, 390, 390], "q = (0, 1/2, 1/2)": [47, 47, 65, 65, 97, 97, 101, 101, 130, 130, 138, 138, 147, 147, 154, 154, 177, 177, 184, 184, 187, 187, 225, 225, 228, 228, 239, 239, 249, 249, 260, 260, 263, 263, 269, 269, 276, 276, 284, 284, 288, 288, 294, 294, 300, 300, 303, 303, 308, 308, 313, 313, 330, 330, 340, 340, 364, 364, 390, 390], "q = (1/2, 1/2, 0)": [47, 47, 65, 65, 95, 95, 103, 103, 126, 126, 142, 142, 147, 147, 158, 158, 174, 174, 182, 182, 189, 189, 224, 224, 229, 229, 236, 236, 254, 254, 261, 261, 264, 264, 268, 268, 279, 279, 281, 281, 287, 287, 291, 291, 300, 300, 302, 302, 308, 308, 316, 316, 330, 330, 340, 340, 365, 365, 390, 390], "q = (1/2, 1/2, 1/2)": [47, 47, 65, 65, 95, 95, 102, 102, 131, 131, 139, 139, 148, 148, 154, 154, 176, 176, 184, 184, 187, 187, 223, 223, 228, 228, 238, 238, 254, 254, 260, 260, 263, 263, 266, 266, 278, 278, 282, 282, 289, 289, 293, 293, 297, 297, 305, 305, 309, 309, 312, 312, 330, 330, 340, 340, 365, 365, 390, 390]}, "dispersion_cm-1": {"(ζ, 0, 0)": {"ζ = 0": [0, 0, 0, 39, 46, 51, 52, 58, 77, 79, 87, 96, 103, 108, 113, 113, 142, 143, 152, 153, 159, 162, 165, 209, 219, 236, 237, 237, 241, 244, 248, 252, 256, 258, 263, 270, 283, 284, 294, 294, 297, 298, 299, 300, 305, 306, 312, 312, 316, 318, 322, 331, 333, 334, 343, 345, 359, 373, 405, 409], "ζ = 1/4*": [19, 21, 35, 39, 42, 49, 51, 61, 74, 79, 84, 96, 101, 109, 113, 115, 138, 141, 152, 153, 157, 164, 166, 208, 220, 235, 237, 237, 243, 244, 249, 252, 254, 257, 263, 269, 278, 289, 294, 294, 297, 298, 299, 302, 307, 309, 312, 312, 315, 317, 324, 331, 333, 334, 343, 345, 359, 375, 405, 409], "ζ = 1/2": [33, 34, 35, 36, 45, 46, 60, 63, 72, 76, 79, 96, 99, 109, 113, 116, 136, 139, 151, 153, 156, 166, 167, 208, 222, 235, 236, 237, 245, 247, 248, 252, 252, 254, 263, 266, 277, 289, 294, 296, 297, 299, 300, 305, 308, 310, 310, 312, 314, 317, 325, 331, 333, 334, 343, 345, 359, 377, 406, 410]}, "(0, ζ, 0)": {"ζ = 0": [0, 0, 0, 39, 46, 51, 56, 58, 77, 79, 82, 96, 104, 110, 113, 117, 137, 143, 152, 153, 158, 162, 165, 209, 228, 234, 236, 237, 241, 246, 248, 252, 258, 258, 263, 270, 282, 284, 285, 294, 297, 297, 299, 300, 305, 310, 312, 315, 316, 321, 322, 331, 334, 342, 345, 351, 359, 368, 405, 408], "ζ = 1/4*": [35, 40, 48, 62, 80, 80, 86, 87, 92, 108, 115, 125, 126, 140, 147, 148, 155, 160, 163, 172, 176, 178, 205, 206, 230, 231, 233, 243, 245, 247, 247, 260, 264, 265, 267, 270, 277, 281, 285, 286, 288, 291, 295, 296, 302, 306, 309, 311, 313, 316, 316, 318, 332, 336, 343, 349, 363, 364, 395, 395], "ζ = 1/2": [47, 47, 65, 65, 98, 98, 101, 101, 127, 127, 140, 140, 146, 146, 158, 158, 173, 173, 184, 184, 189, 189, 224, 224, 230, 230, 236, 236, 250, 250, 260, 260, 265, 265, 272, 272, 277, 277, 281, 281, 286, 286, 291, 291, 300, 300, 304, 304, 307, 307, 315, 315, 330, 330, 340, 340, 365, 365, 390, 390]}, "(0, 0, ζ)": {"ζ = 0": [0, 0, 0, 39, 47, 51, 52, 58, 77, 79, 82, 96, 103, 104, 113, 113, 140, 143, 152, 153, 159, 162, 168, 209, 219, 235, 236, 241, 244, 244, 248, 252, 256, 258, 263, 270, 283, 284, 287, 294, 297, 299, 300, 300, 305, 306, 311, 312, 316, 320, 322, 333, 334, 335, 345, 346, 359, 368, 405, 418], "ζ = 1/4*": [13, 21, 31, 38, 43, 52, 54, 63, 75, 77, 79, 93, 100, 111, 113, 119, 126, 145, 147, 152, 157, 161, 179, 211, 220, 234, 236, 242, 243, 244, 248, 251, 256, 257, 264, 269, 283, 284, 287, 292, 295, 295, 301, 301, 306, 307, 311, 311, 315, 322, 327, 333, 334, 335, 344, 348, 359, 366, 405, 420], "ζ = 1/2": [15, 32, 34, 36, 43, 58, 58, 68, 69, 77, 80, 93, 94, 105, 116, 119, 128, 139, 147, 151, 154, 163, 182, 216, 220, 232, 236, 238, 244, 244, 248, 251, 256, 256, 266, 266, 283, 283, 287, 290, 295, 295, 300, 303, 306, 308, 310, 310, 314, 324, 330, 333, 334, 335, 345, 349, 359, 364, 405, 421]}}, "density_of_states": {"bin_width_cm-1": 25, "percent_of_modes": [0, 4, 5, 6, 5, 6, 7, 4, 3, 10, 10, 13, 12, 7, 3, 2, 1]}, "mean_frequency_cm-1": 226, "mean_frequency_by_element_cm-1": {"Bi": 79, "Ga": 180, "Cr": 228, "S": 257}, "debye_temperature_of_the_mean_frequency_K": 434, "widest_gap_cm-1": 13, "branch_groups": [{"branches": 58, "range_cm-1": [0, 377], "kinetic_energy_percent": {"S": 59, "Cr": 21, "Bi": 10}}, {"branches": 2, "range_cm-1": [390, 421], "kinetic_energy_percent": {"S": 75, "Ga": 23}}], "zero_point_energy_meV_per_atom": 42.0, "vibrational_free_energy_meV_per_atom": {"50 K": 42, "100 K": 39, "200 K": 24, "298 K": 0, "600 K": -115, "1000 K": -326}, "vibrational_entropy_J_per_K_mol_atoms": {"50 K": 2.8, "100 K": 8.2, "200 K": 19.3, "298 K": 27.7, "600 K": 44.1, "1000 K": 56.7}, "isochoric_heat_capacity_J_per_K_mol_atoms": {"50 K": 4.7, "100 K": 11.8, "200 K": 19.7, "298 K": 22.3, "600 K": 24.2, "1000 K": 24.7}, "isochoric_specific_heat_at_298_K_J_per_g_K": 0.388, "mean_on_site_force_constant_N_per_m": {"Bi": 122, "Ga": 181, "Cr": 180, "S": 137}, "rms_displacement_along_one_axis_at_298_K_Å": {"Bi": 0.115, "Ga": 0.096, "Cr": 0.081, "S": 0.092}, "rms_displacement_along_one_axis_at_0_K_Å": {"Bi": 0.038, "Ga": 0.044, "Cr": 0.042, "S": 0.05}, "rms_displacement_by_axis_at_298_K_Å": {"Bi": {"a": 0.105, "b": 0.094, "c": 0.138}, "Ga": {"a": 0.113, "b": 0.085, "c": 0.087}, "Cr": {"a": 0.087, "b": 0.074, "c": 0.081}, "S": {"a": 0.097, "b": 0.084, "c": 0.093}}}, "structure": {"cell": {"a": 10.769, "b": 3.654, "c": 11.616, "beta": 115.67}, "sites": [["Bi", "2e", 0.0894, 0.25, 0.3681], ["Ga", "2e", 0.6587, 0.25, 0.9042], ["Cr", "2e", 0.244, 0.25, 0.764], ["Cr", "2e", 0.4569, 0.25, 0.3583], ["S", "2e", 0.0412, 0.25, 0.8035], ["S", "2e", 0.249, 0.25, 0.1498], ["S", "2e", 0.4499, 0.25, 0.7216], ["S", "2e", 0.6396, 0.25, 0.5684], ["S", "2e", 0.649, 0.25, 0.0928], ["S", "2e", 0.8549, 0.25, 0.3911]], "relaxed_in": "r²SCAN", "starting_structure": "a calculated one from the Open Quantum Materials Database"}, "ground_state": {"method": "r²SCAN", "program": "dft", "energy_above_hull_meV_per_atom": 4, "magnetic_order": "antiferromagnetic"}, "notes_on_the_results": {"notes": ["The zone's boundary is listed only where a wave doubles the cell. The softest mode there has 54% of its kinetic energy on Bi, 26% on S and 14% on Cr. Bi moves furthest.", "The forces are those of its calculated antiferromagnetic order at 0 K.", "The remaining notes are on the crystal's structure and ground state.", "The ground state's band edges weren't searched for again with spin–orbit coupling, so its gap with that may be too wide.", "Without a U, the gap in r²SCAN of a compound with moments on an open d shell can be several times too narrow."]}, "run_times": {"this_property": ["r²SCAN single point, 161 runs (spin-polarised): from 60 s (40 atoms, 48 k-points) to 9.1 min (80 atoms, 24 k-points) on 16 vCPUs, summing to 11 h.", "PBEsol+U single point, 2 runs (40 atoms, spin-polarised): 18 s (21 k-points) and 24 s (64 k-points) on 16 vCPUs (AMD EPYC).", "PBEsol+U relaxation, 2 runs (40 atoms, spin-polarised): 38 s (54 k-points, 2 steps) and 40 s (24 k-points, 8 steps) on 16 vCPUs (AMD EPYC).", "PBEsol+U single point with band energies, 3 runs (40 atoms, 54 k-points, spin-polarised): from 27 s (bands at 9 k-points) to 75 s (bands at 66 k-points) on 16 vCPUs (AMD EPYC), summing to 2.3 min.", "PBEsol+U DFPT permittivity and Born charges with their ground state (40 atoms, 36 k-points, further k-points of its own for the field's response, spin-polarised): 3.7 min on 16 vCPUs (AMD EPYC).", "phonopy, phonon spectrum and thermal properties from given force constants (20 atoms): 5 s on 4 vCPUs (AMD EPYC).", "phonopy, phonon density of states from given force constants (20 atoms): 3 s on 4 vCPUs (AMD EPYC).", "phonopy, phonon dispersion from given force constants (20 atoms): 2 s on 4 vCPUs (AMD EPYC).", "Together these used 171 vCPU-hours."]}}